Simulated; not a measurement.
{"formula": "LiYbW2O8", "space_group": "P2/c", "property": "Bader charges", "method": {"name": "r²SCAN, with Bader's analysis of the density", "program": "our DFT code", "known_error": "In our tests on over 100 crystals, our DFT code's and VASP's mean charges of an element differed by 0.01 e in the median, and by about 0.3 e at most, in perchlorates, where our DFT code's match a calculation with all the electrons."}, "notes": ["Sites are numbered by element in the order of the structure's list, and are given only where an element's atoms differ by 0.05 e or more.", "A Bader charge is not an oxidation state: in a salt it's usually smaller, and in an alloy it also counts how the atoms share the space.", "Our own script averages the atoms' charges, and gives any maximum of the density on a bond between two like atoms of a non-metal or metalloid to those atoms.", "The values leave out spin–orbit coupling.", "The remaining notes are on the crystal's structure and ground state.", "r²SCAN binds trivalent Yb too weakly, by about 0.6 eV for each Yb atom beyond its usual error, and divalent YbCl₂ by 0.4, in our tests against measurement. It also puts Yb's filled 4f levels too high, which narrows the gap of a compound of divalent Yb or closes it.", "Beside the open 4f shell of trivalent Ce, Eu or Yb, the gap in r²SCAN usually opens at the 4f levels, and was 4 to 8 times too narrow in our tests on five oxides.", "With spin–orbit coupling a gap in r²SCAN is usually too narrow, so it needn't be nearer the real one than the gap without.", "r²SCAN can choose the wrong magnetic order, or give one to a crystal that really has none."], "caution": "The crystal's structure or ground state is in some doubt; see the notes after the results.", "structure": {"cell": {"a": 4.964, "b": 5.864, "c": 10.837, "beta": 114.72}, "sites": [["Li", "2e", 0, 0.2309, 0.25], ["Yb", "2f", 0.5, 0.8161, 0.25], ["W", "4g", 0.2654, 0.32, 0.0159], ["O", "4g", 0.1552, 0.3935, 0.5976], ["O", "4g", 0.2266, 0.1261, 0.1336], ["O", "4g", 0.2822, 0.1356, 0.8877], ["O", "4g", 0.3466, 0.4071, 0.3881]], "relaxed_in": "r²SCAN", "starting_structure": "a calculated one from the Materials Project"}, "values": {"mean_charges_e": {"Li": 0.92, "Yb": 2.26, "W": 3.1, "O": -1.17}, "charges_of_unlike_sites_e": {"O1": -1.25, "O2": -1.13, "O3": -1.12, "O4": -1.19}, "mean_basin_volumes_Å3": {"Li": 3.4, "Yb": 12.2, "W": 9.0, "O": 13.7}}, "ground_state": {"method": "r²SCAN", "program": "our DFT code", "energy_above_hull_meV_per_atom": 0, "magnetic_order": "antiferromagnetic", "kind_of_order_is_decided_in_this_method": false}, "notes_on_the_results": {"notes": ["The remaining notes are on the crystal's structure and ground state.", "The magnetic order is undecided, since the states that were compared may fill their orbitals differently.", "In its magnetic order, a distortion strains the crystal by up to 0.6% and shifts atoms by up to 0.03 Å, which is averaged out in the structure that is given.", "The ground state's band edges weren't searched for again with spin–orbit coupling, so its gap with that may be too wide."]}, "run_times": {"this_property": ["Our DFT code, r²SCAN single point with Bader charges (48 atoms, 64 k-points, spin-polarised): 3.1 min on 16 vCPUs (AMD EPYC)."]}}